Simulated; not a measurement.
{"formula": "MnSiO3", "space_group": "P2_1/c", "property": "Bader charges", "method": {"name": "r²SCAN+U (U = 1.7 eV on Mn), with Bader's analysis of the density", "program": "our DFT code", "known_error": "In our tests on over 100 crystals, our DFT code's and VASP's mean charges of an element differed by 0.01 e in the median, and by about 0.3 e at most, in perchlorates, where our DFT code's match a calculation with all the electrons."}, "notes": ["Sites are numbered by element in the order of the structure's list, and are given only where an element's atoms differ by 0.05 e or more.", "A Bader charge is not an oxidation state: in a salt it's usually smaller, and in an alloy it also counts how the atoms share the space.", "Our own script averages the atoms' charges, and gives any maximum of the density on a bond between two like atoms of a non-metal or metalloid to those atoms.", "The remaining notes are on the crystal's structure and ground state.", "The measured crystal that matches it was made under high pressure, and may be only metastable at normal pressure.", "In our tests on oxides of divalent Mn or Ni, the gap in r²SCAN with a U was mostly too narrow, by up to 1.8 eV.", "r²SCAN+U can choose the wrong magnetic order, or give one to a crystal that really has none."], "structure": {"cell": {"a": 9.616, "b": 9.234, "c": 5.318, "beta": 102.89}, "sites": [["Mn", "4e", 0.2481, 0.0122, 0.4797], ["Mn", "4e", 0.249, 0.649, 0.4836], ["Si", "4e", 0.0505, 0.1653, 0.8004], ["Si", "4e", 0.4552, 0.1628, 0.2414], ["O", "4e", 0.1013, 0.213, 0.1081], ["O", "4e", 0.1225, 0.6593, 0.77], ["O", "4e", 0.1297, 0.0182, 0.7548], ["O", "4e", 0.3722, 0.6615, 0.1945], ["O", "4e", 0.3801, 0.0071, 0.2187], ["O", "4e", 0.3968, 0.2404, 0.4792]], "relaxed_in": "r²SCAN+U (U = 1.7 eV on Mn)", "starting_structure": "a measured one from the Crystallography Open Database"}, "values": {"mean_charges_e": {"Mn": 1.56, "Si": 3.33, "O": -1.63}, "charges_of_unlike_sites_e": {"O1": -1.7, "O2": -1.6, "O3": -1.59, "O4": -1.6, "O5": -1.59, "O6": -1.7}, "mean_basin_volumes_Å3": {"Mn": 10.5, "Si": 2.8, "O": 14.8}}, "ground_state": {"method": "r²SCAN+U", "program": "our DFT code", "energy_above_hull_meV_per_atom": 0, "magnetic_order": "antiferromagnetic"}, "run_times": {"this_property": ["Our DFT code, r²SCAN+U single point with Bader charges (40 atoms, 84 k-points, spin-polarised): 76 s on 16 vCPUs (AMD EPYC)."]}}